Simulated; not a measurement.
{"formula": "HoTe3", "space_group": "Cmcm", "property": "plasma frequency and Fermi velocity", "method": {"name": "r²SCAN+rVV10", "program": "Our DFT code and BoltzTraP2 26.3.1", "known_error": "In our tests on 28 metals, its plasma frequencies missed the measured ones by 13% in the median and were mostly too high, most of all in the magnets Fe and FeSn, at 1.7 and 2.6 times the measured."}, "notes": ["BoltzTraP2 interpolated the bands from 1076 irreducible k-points. The sums over the Fermi surface are at 300 K, without spin–orbit coupling. The plasma frequency is Drude's, unscreened. All electrons are taken to have one mean free path λ, which isn't calculated. Correlations that make electrons heavier are left out.", "The remaining notes are on the crystal's structure and ground state.", "Ho is calculated as trivalent, with its 4f electrons held in the core, so their moment and levels are left out. Its PAW file is pslibrary's, regenerated with an added f projector that was set by agreement with VASP.", "The ground state's values with spin–orbit coupling are our DFT code's without it, plus the changes that VASP finds in r²SCAN, since our DFT code can't add it with our PAW files that hold 4f electrons in the core."], "values": {"plasma_frequency_eV": 6.04, "rms_fermi_velocity_1e5_m_per_s": 14.8, "resistivity_times_mean_free_path_1e-16_ohm_m2": 20.5, "lowest_plasma_frequency_eV": 0.6, "highest_plasma_frequency_eV": 7.53, "resistivity_times_mean_free_path_along_best_axis_1e-16_ohm_m2": 13.3, "resistivity_times_mean_free_path_along_worst_axis_1e-16_ohm_m2": null}, "structure": {"cell": {"a": 4.255, "b": 25.567, "c": 4.351}, "sites": [["Ho", "4c", 0, 0.1703, 0.25], ["Te", "4c", 0, 0.2941, 0.25], ["Te", "4c", 0, 0.5731, 0.25], ["Te", "4c", 0, 0.9267, 0.25]], "relaxed_in": "r²SCAN+rVV10", "starting_structure": "a measured one from the Crystallography Open Database"}, "ground_state": {"method": "r²SCAN+rVV10", "program": "our DFT code", "energy_above_hull_meV_per_atom": 0, "magnetic_order_without_4f_moments": "none"}, "notes_on_the_results": {"notes": ["The plasma frequency is 7.53 eV along c, 7.25 along a and 0.60 along b, with a root mean square of 6.04. On their own k-mesh, these sums have 0.19 states per eV and atom at the Fermi level.", "The resistivity times λ is 13.3 × 10⁻¹⁶ Ω m² along c, 14.2 along a and 1700 along b, with a harmonic mean of 20.5. A product of over 999 isn't given as a value, since it is only rough, and the k-mesh's noise can make it far too low."]}, "run_times": {"this_property": ["Our DFT code, r²SCAN+rVV10 single point with band energies, 7 runs (8 atoms, 243 k-points): from 10 s (bands at 162 k-points) to 35 s (bands at 1,076 k-points) on 16 vCPUs (AMD EPYC), summing to 2.0 min.", "BoltzTraP2, band interpolation and Boltzmann transport, 4 runs (8 atoms, 7 bands): from 7 s (162 irreducible k-points) to 13 s (1,076 irreducible k-points) on 4 vCPUs (AMD EPYC), summing to 40 s.", "Together these used 34 vCPU-minutes."]}}